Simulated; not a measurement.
{"formula": "LaFe2C2", "space_group": "Fddd", "property": "Bader charges", "method": {"name": "r²SCAN, with Bader's analysis of the density", "program": "our DFT code", "known_error": "In our tests on over 100 crystals, our DFT code's and VASP's mean charges of an element differed by 0.01 e in the median, and by about 0.3 e at most, in perchlorates, where our DFT code's match a calculation with all the electrons."}, "notes": ["A Bader charge is not an oxidation state: in a salt it's usually smaller, and in an alloy it also counts how the atoms share the space.", "Our own script averages the atoms' charges, and gives any maximum of the density on a bond between two like atoms of a non-metal or metalloid to those atoms.", "Electrons between the atoms, as in an electride, count as an atom's unless the density has a maximum there.", "The remaining notes are on the crystal's structure and ground state.", "r²SCAN puts the magnetic metals Cr, Fe and Co too low in energy beside many of their compounds, so one that has been made can seem unstable, most of all where that element is among its competing phases.", "r²SCAN can give a metal moments that are too large, or that the real one lacks, and can choose the wrong order."], "caution": "The crystal's structure or ground state is in some doubt; see the notes after the results.", "structure": {"origin_choice": 2, "cell": {"a": 5.968, "b": 8.663, "c": 9.347}, "sites": [["La", "8a", 0.125, 0.125, 0.125], ["Fe", "16g", 0.125, 0.125, 0.4919], ["C", "16f", 0.125, 0.4492, 0.125]], "relaxed_in": "r²SCAN", "starting_structure": "a calculated one from the Alexandria database"}, "values": {"mean_charges_e": {"La": 1.48, "Fe": 0.56, "C": -1.3}, "mean_basin_volumes_Å3": {"La": 18.7, "Fe": 9.8, "C": 11.1}}, "ground_state": {"method": "r²SCAN", "program": "our DFT code", "energy_above_hull_meV_per_atom": 152, "magnetic_order": "antiferromagnetic", "kind_of_order_is_decided_in_this_method": false}, "notes_on_the_results": {"notes": ["The remaining notes are on the crystal's structure and ground state.", "Another structure of this formula, one from Alexandria in space group I4/mmm, lies 29 meV per atom below the crystal.", "The magnetic order is undecided, since the lowest states are too close to rank with confidence."]}, "run_times": {"this_property": ["Our DFT code, r²SCAN single point with Bader charges (10 atoms, 720 k-points, spin-polarised): 58 s on 16 vCPUs (AMD EPYC)."]}}